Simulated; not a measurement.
{"formula": "Rb3FeF6", "space_group": "Fm-3m", "property": "infrared spectrum", "method": {"name": "r²SCAN+U (U = 2.5 eV on Fe), from the harmonic vibrations at Γ and the Born charges, with those charges from Berry phases, and with the electronic permittivity in HSE06", "program": "dft", "known_error": "In our tests of r²SCAN on 200 measured infrared and Raman lines of 41 crystals, half of the frequencies were within 1.6% and nine in ten within 7%, soft ones worst, but no intensity was compared with a measurement; none of those tests was on a magnet."}, "notes": ["In our tests HSE06's electronic permittivity was 5% below the measured one in MnO, and 7 to 25% below PBEsol+U's in four oxides.", "By symmetry, the optical modes are A1g + Eg + 2T2g, seen in Raman spectra alone; 4T1u, seen in infrared spectra alone; and T1g + T2u, seen in neither.", "Only a few kinds of bond are examined in naming a mode's motion, so it may also stretch others.", "The magnetic order has less symmetry than the atoms, and the modes are averaged over its domains, so any splitting that it causes is left out.", "The lines are at their harmonic, transverse frequencies, and a negative one is imaginary. Stability away from Γ wasn't calculated. Intensities are areas, averaged over directions and for a mole of the formula as it's written. A relative one has the largest as 100, and is null where symmetry forbids the line. Only the main shares of the kinetic energy are given.", "The remaining notes are on the crystal's structure and ground state.", "In our tests on five chlorides and bromides, the gap in r²SCAN with a U was up to 1.5 eV too narrow. We have tested no fluoride, whose gap may be several eV too narrow.", "r²SCAN+U can choose the wrong magnetic order, or give one to a crystal that really has none."], "caution": "Some of these results are doubtful; see the notes after them.", "values": {"infrared_active_lines": 4, "strongest_line_cm-1": null, "as_calculated_for_the_unstable_structure": {"strongest_line_cm-1": 477, "its_intensity_km_per_mol": 1416, "total_intensity_km_per_mol": 2070, "highest_polar_longitudinal_frequency_cm-1": 544, "lines": [{"frequency_cm-1": -81, "symmetry": "T1g", "relative_intensity": null, "raman_active": false, "kinetic_energy": "F 100%", "motion": "turns FeF₆ groups"}, {"frequency_cm-1": 38, "symmetry": "T1u", "relative_intensity": 20, "raman_active": false, "kinetic_energy": "Rb 64%, F 29%"}, {"frequency_cm-1": 45, "symmetry": "T2g", "relative_intensity": null, "raman_active": true, "kinetic_energy": "Rb 99%"}, {"frequency_cm-1": 115, "symmetry": "T2u", "relative_intensity": null, "raman_active": false, "kinetic_energy": "F 100%", "motion": "bends FeF₆ groups"}, {"frequency_cm-1": 130, "symmetry": "T1u", "relative_intensity": 16, "raman_active": false, "kinetic_energy": "Rb 70%, F 28%"}, {"frequency_cm-1": 228, "symmetry": "T2g", "relative_intensity": null, "raman_active": true, "kinetic_energy": "F 99%", "motion": "bends FeF₆ groups"}, {"frequency_cm-1": 264, "symmetry": "T1u", "relative_intensity": 10, "raman_active": false, "kinetic_energy": "F 48%, Fe 47%", "motion": "bends FeF₆ groups"}, {"frequency_cm-1": 402, "symmetry": "Eg", "relative_intensity": null, "raman_active": true, "kinetic_energy": "F 100%", "motion": "stretches Fe–F antisymmetrically"}, {"frequency_cm-1": 477, "symmetry": "T1u", "relative_intensity": 100, "raman_active": false, "kinetic_energy": "F 69%, Fe 31%", "motion": "stretches Fe–F antisymmetrically"}, {"frequency_cm-1": 541, "symmetry": "A1g", "relative_intensity": null, "raman_active": true, "kinetic_energy": "F 100%", "motion": "stretches Fe–F symmetrically"}]}}, "structure": {"cell": {"a": 9.096}, "sites": [["Rb", "4a", 0, 0, 0], ["Rb", "8c", 0.25, 0.25, 0.25], ["Fe", "4b", 0.5, 0.5, 0.5], ["F", "24e", 0.2869, 0, 0]], "relaxed_in": "r²SCAN+U (U = 2.5 eV on Fe)", "starting_structure": "a calculated one from the Materials Cloud three-dimensional crystals database, as copied in the data set Massive Atomic Diversity"}, "ground_state": {"method": "r²SCAN+U", "program": "dft", "energy_above_hull_meV_per_atom": 18, "magnetic_order": "antiferromagnetic", "kind_of_order_is_decided_in_this_method": false}, "notes_on_the_results": {"notes": ["No line or strength counts as a value, since the structure is unstable.", "The Born charges, as means over directions and each element's atoms, are 1.25 for Rb, 3.14 for Fe and −1.15 for F. A line's dipole needn't follow from the mean Born charges, since their principal values run from −1.77 to −0.84 for F. A flat surface's strongest phonon polariton, at which the permittivity is −1, lies at 522 cm⁻¹.", "An imaginary frequency means that in r²SCAN+U the crystal would distort along that vibration. Moving the atoms along the vibration at 81i cm⁻¹ would lower the space group to I4/m, R-3 or C2/m, or further, depending on how its components are combined.", "The polar mode at 38 cm⁻¹ is so soft that a small error in the forces would move it far.", "The remaining notes are on the crystal's structure and ground state.", "The crystal lies 18 meV per atom above another structure of this formula, one built by analogy with a form of Na₃FeF₆, in space group P2_1/c.", "The magnetic order is undecided, since the lowest states are too close to rank with confidence.", "The gap depends on the order: in r²SCAN+U and on the same k-points, another state, with a net moment of 5.0 μB per formula unit, has a gap that is 0.16 eV narrower."]}, "run_times": {"this_property": ["r²SCAN+U finite-difference Γ-point phonons with their ground state (20 atoms, 36 k-points, spin-polarised): 77 s on 16 vCPUs (AMD EPYC).", "r²SCAN+U single point with Berry-phase polarisation (20 atoms, 4×4×4 k-mesh, spin-polarised): 21 s on 4 vCPUs (AMD EPYC).", "r²SCAN+U single point with Berry-phase polarisation, 8 runs (20 atoms, 4×4×4 k-mesh, spin-polarised): 16 to 24 s each on 16 vCPUs (AMD EPYC), summing to 2.6 min.", "HSE06 single point (20 atoms, 16 k-points, spin-polarised): 26 s on 16 vCPUs (AMD EPYC).", "HSE06 DFPT permittivity and Born charges with their ground state (20 atoms, 16 k-points, further k-points of its own for the field's response, spin-polarised): 2.8 min on 32 vCPUs (AMD EPYC).", "Together these used 2.7 vCPU-hours."]}}